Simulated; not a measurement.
{"formula": "Mg3(AsO4)2", "space_group": "Cmce", "property": "relaxed structure and formation energy", "method": {"name": "r²SCAN", "program": "dft", "known_error": "On oxides and halides in our tests, it missed measured formation enthalpies by 0.07 eV per atom and volumes by 1% on average. Its competing phases and elements may have used any of our builds. Put on one zero, their energies agreed within 0.13 meV per atom in nine of ten, but about one magnetic run in fifty ended in another state."}, "notes": ["A learned potential took the relaxation's first steps, and DFT finished it. No distortion of lower symmetry was looked for, except any that an order of spins or orbitals brings, so the crystal may be unstable against one.", "The hull is built from a list of measured and predicted phases of these elements, in the same method. Most of those were relaxed by a learned potential and then loosely by DFT, which in a few left the potential's cell as it was.", "A label such as Mg1 counts that element's sites, in the structure's order.", "The formation energy is relative to hcp Mg, black As (not its usual form) and O₂ molecules.", "The relaxed crystal is itself among the listed phases, one from the Materials Project.", "The gap in r²SCAN is typically 20 to 30% too narrow, by our tests."], "structure": {"cell": {"a": 6.02, "b": 11.293, "c": 8.195}, "sites": [["Mg", "4a", 0, 0, 0], ["Mg", "8e", 0.25, 0.1391, 0.25], ["As", "8f", 0, 0.1208, 0.6156], ["O", "8f", 0, -0.0004, 0.251], ["O", "8f", 0, 0.2457, 0.7275], ["O", "16g", 0.2314, 0.1187, 0.5001]], "relaxed_in": "r²SCAN", "before_relaxation": {"source": "a calculated one from the Materials Project", "space_group": "Cmce", "cell": {"a": 6.121, "b": 11.439, "c": 8.306}, "sites": [["Mg", "4a", 0, 0, 0], ["Mg", "8e", 0.25, 0.1393, 0.25], ["As", "8f", 0, 0.1204, 0.6153], ["O", "8f", 0, 0.0005, 0.2498], ["O", "8f", 0, 0.2467, 0.7273], ["O", "16g", 0.2325, 0.1188, 0.4997]]}}, "values": {"formation_energy_eV_per_atom": -2.228, "energy_above_hull_meV_per_atom": 6, "cohesive_energy_eV_per_atom": 4.81, "band_gap_eV": 3.84, "gap_is_direct": false, "least_direct_gap_eV": 4.04, "density_g_per_cm3": 4.18, "volume_Å3_per_atom": 10.72, "magnetic_order": "none", "dimensions_of_bonding": 3, "is_polar": false, "nearest_neighbours_Å": {"As–O": 1.68, "Mg–O": 2.0}, "neighbours": {"Mg1": "6 O (2 at 2.06 and 4 at 2.10 Å) [MgO₆ octahedron, angles 79 to 101°]", "Mg2": "6 O (2 at 2.00, 2 at 2.07 and 2 at 2.18 Å) [MgO₆ octahedron, angles 83 to 99°]", "As": "4 O (3 at 1.68 and 1 at 1.75 Å) [AsO₄ tetrahedron]", "O1": "1 As at 1.75 Å and 3 Mg (1 at 2.06 and 2 at 2.18 Å)", "O2": "1 As at 1.68 Å and 2 Mg at 2.00 Å", "O3": "1 As at 1.68 Å and 2 Mg at 2.07 and 2.10 Å"}, "shortest_distances_of_other_pairs_Å": {"Mg–Mg": 2.99}, "lowest_mixture_of_other_formulas": [{"formula": "Mg2As2O7", "space_group": "C2/m", "share_of_atoms": 0.615, "formation_energy_eV_per_atom": -2.047, "structure_is_from": "the Materials Project"}, {"formula": "Mg17O4(AsO6)2(AsO4)4", "space_group": "P2_1/c", "share_of_atoms": 0.385, "formation_energy_eV_per_atom": -2.463, "structure_is_from": "the Materials Project"}], "energy_above_that_mixture_meV_per_atom": -21}, "measured": ["Measured on Mg3(AsO4)2 (phase not stated): formation enthalpy -3059.8 kJ/mol (single crystal, 298.15 K).", "Measured on Mg3(AsO4)2 (phase not stated): formation enthalpy -3092.8 kJ/mol (298 K).", "Measured on Mg3(AsO4)2 (phase not stated): formation enthalpy -3059.8 kJ/mol, or -2.4394 eV/atom (single crystal, 298.15 K)."], "notes_on_the_results": {"notes": ["Through its 6 O, each Mg shares edges with 4 Mg, and corners with 6 As. Through its 4 O, As shares corners with 9 Mg.", "The crystal lies 6 meV per atom above another structure of this formula, one from the Materials Project in space group I-4. That structure has a formation energy of −2.233 eV per atom and 11.2 Å³ per atom, and is listed with 39 atoms in its primitive cell. On its own mesh of k-points, that structure's gap is 4.2 eV in r²SCAN.", "No moments survive from a start with parallel spins.", "The band gap is indirect, from the zone-boundary point k = (0, 1, 0) to Γ. The least direct gap lies at Γ. Here k is in the reciprocal axes of the conventional cell."]}, "run_times": {"relaxation_and_ground_state": ["The learned potential PET-MAD, first guess at the structure, which DFT may not use (26 atoms): 14 s on 4 vCPUs (AMD EPYC).", "r²SCAN single point (26 atoms, 45 k-points, spin-polarised): 42 s on 4 vCPUs (Intel Xeon).", "r²SCAN single point (26 atoms, 144 k-points): 9 s on 16 vCPUs (Intel Xeon).", "r²SCAN relaxation (26 atoms, 45 k-points, 4 steps): 14 s on 16 vCPUs (Intel Xeon).", "r²SCAN single point with band energies (26 atoms, 45 k-points, bands at 82 k-points): 12 s on 16 vCPUs (Intel Xeon).", "r²SCAN single point with band energies (26 atoms, 45 k-points, bands at 18 k-points): 20 s on 4 vCPUs (Intel Xeon).", "Together these used 14 vCPU-minutes."]}}